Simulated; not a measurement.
{"material": "amorphous Si₅₆B₂₄Sr₂₀ oxide", "family": "silicate glasses and oxynitrides", "design": {"base": "Si", "second": "Sr", "second_percent": 20, "third": "B", "third_percent": 24, "fourth": null, "fourth_percent": 0, "nitrogen": 0}, "nominal_atomic_percent": {"B": 8.96, "O": 62.69, "Si": 20.9, "Sr": 7.46}, "method": "One cell of this glass, which learned potentials quenched from the melt and DFT then relaxed. One cell's values scatter about the glass's. Springs kept the hot anions from pairing. So fast a quench leaves more disorder than a real glass has, and the composition may really crystallise or unmix. VASP then calculated the cells in r²SCAN+rVV10 at one k-point, without spin. A learned potential proposes how the ions follow a strain or a field, and directions in which it slides are pinned. That can leave one cell's modulus a fifth too high. The moduli are Voigt's averages, an upper bound. Neighbours are counted within 1.32 times the cation's usual distance to its three nearest anions, and their means are over the cations. The mean bond length averages each kind of bond's median. The formation energy is from the elements' crystals and molecules, with no correction. The electrons' responses are plain r²SCAN's. The spectrum is of independent electrons on a finer mesh, with the empty bands raised by HSE06's shift. Tauc's line is fitted where α is 30,000 to 200,000 per cm, and no gap is given where it ends well below the cells' lowest transitions. The index is at 633 nm, from ε∞ in a finite field, with that spectrum's dispersion.", "check_against_measurements": {"summary": "Against measurements on dense films and bulk glasses of oxides and oxynitrides, this method's mean error, and its root-mean-square error in a change, were: density 1% low and 5% (45 cases); Young's modulus 18% low and 21% (29 cases); index 1% high and 3% (34 cases); dielectric constant κ 3% low and 37% (76 cases); Tauc gap 13% low and 23% (31 cases, and 1 with no value). Over amorphous materials of all sorts, they were 1% high and 2% for 50 bond lengths, and 1% high and 13% for 53 coordination numbers. No formation energy or thermal conductivity was compared.", "properties": {"density": {"bar": "met", "least_change_taken_as_resolved": "12%"}, "Young's modulus": {"bar": "missed, with an error in a change of 21% (23% among films), against a bar of 11% and 64% for predicting no change", "least_change_taken_as_resolved": "26%"}, "refractive index": {"bar": "missed, with an error in a change of 4.1% among films, against a bar of 3.5% and 19% for predicting no change", "least_change_taken_as_resolved": "7%"}, "dielectric constant κ": {"bar": "missed, with an error in a change of 37% (45% among films), against a bar of 15% and 90% for predicting no change", "least_change_taken_as_resolved": "57%"}, "Tauc gap": {"bar": "missed, with an error in a change of 23%, against a bar of 9% and 39% for predicting no change", "least_change_taken_as_resolved": "26%"}, "mean bond length": {"bar": "missed, with an error in a change of 2.7% among films, against a bar of 2% and 22% for predicting no change", "least_change_taken_as_resolved": "4%"}, "mean coordination number": {"bar": "missed, with an error in a change of 13% (15% among films), against a bar of 10% and 69% for predicting no change", "least_change_taken_as_resolved": "17%"}}}, "atoms_in_the_cell": {"B": 8, "O": 62, "Si": 21, "Sr": 8}, "density_g_per_cm3": 2.763, "youngs_modulus_gpa": 61.576, "mean_coordination": 4.432, "mean_bond_length_angstrom": 1.924, "formation_energy_ev_per_atom": -2.967, "static_dielectric_constant": 5.364, "refractive_index": 1.539, "tauc_gap_ev": 6.671, "bulk_modulus_gpa": 40.037, "shear_modulus_gpa": 24.756, "electronic_dielectric_constant": 2.337, "hse06_gap_between_levels_at_gamma_ev": 5.369, "failures": [], "structure_from_the_learned_potential": {"cubic_cell_side_angstrom": 11.32, "positions_angstrom": {"B": [[4.932, 8.955, 4.701], [7.115, 9.071, 8.188], [2.896, 9.209, 10.256], [5.025, 10.552, 7.898], [8.37, 3.027, 3.513], [10.58, 1.616, 1.89], [2.764, 9.738, 3.965], [3.523, 6.466, 2.238]], "O": [[2.265, 5.881, 1.976], [3.577, 8.763, 4.589], [1.392, 9.862, 6.748], [8.409, 9.043, 8.181], [5.621, 10.026, 4.374], [3.392, 3.618, 4.072], [6.909, 7.849, 2.687], [2.358, 2.567, 6.566], [10.193, 5.624, 5.53], [10.755, 3.52, 7.015], [9.464, 0.95, 1.434], [2.81, 2.299, 1.481], [4.103, 9.751, 7.275], [11.118, 1.6, 3.104], [8.925, 8.015, 0.996], [4.428, 5.803, 3.013], [8.226, 8.693, 4.884], [0.583, 4.789, 0.323], [2.172, 9.498, 9.156], [8.145, 1.685, 3.635], [7.714, 6.191, 4.583], [9.374, 4.368, 0.061], [5.978, 3.919, 4.267], [4.295, 8.989, 10.129], [2.308, 9.199, 0.142], [2.231, 6.568, 10.743], [4.596, 3.613, 6.348], [1.164, 4.259, 5.125], [0.755, 5.796, 7.295], [10.21, 10.295, 5.306], [7.415, 5.863, 1.029], [4.794, 0.296, 8.638], [10.285, 8.398, 3.224], [6.293, 7.992, 8.711], [0.208, 7.342, 1.062], [6.827, 0.438, 1.676], [3.868, 7.618, 1.632], [2.646, 11.002, 4.323], [8.703, 2.918, 8.484], [3.03, 5.24, 8.644], [4.737, 2.0, 10.945], [3.099, 5.442, 6.129], [4.342, 10.218, 1.4], [6.203, 4.084, 8.534], [11.025, 3.15, 9.638], [10.588, 1.057, 7.897], [8.757, 3.727, 4.609], [11.117, 2.499, 0.912], [2.184, 9.281, 2.762], [8.633, 10.521, 3.206], [5.409, 1.378, 5.005], [6.391, 10.17, 7.699], [8.286, 3.634, 2.285], [5.698, 7.761, 5.098], [3.526, 4.257, 11.028], [9.746, 5.884, 2.252], [2.763, 7.603, 7.524], [6.466, 8.16, 0.034], [4.823, 6.392, 10.11], [7.944, 4.965, 6.828], [7.027, 2.579, 6.505], [5.006, 3.521, 1.86]], "Si": [[7.118, 7.676, 4.285], [10.813, 3.649, 11.147], [8.682, 4.926, 1.417], [9.476, 9.5, 4.149], [7.471, 3.618, 7.722], [8.66, 5.146, 5.364], [10.293, 2.569, 8.26], [2.327, 6.078, 7.392], [4.717, 4.225, 3.278], [7.389, 7.489, 1.192], [3.414, 5.6, 10.187], [0.074, 4.756, 6.213], [5.734, 2.817, 5.511], [8.216, 0.549, 2.39], [3.996, 2.941, 0.657], [3.204, 9.139, 1.517], [2.585, 9.256, 7.564], [10.15, 7.456, 1.919], [5.468, 7.863, 10.109], [2.893, 3.796, 5.692], [1.279, 6.203, 0.681]], "Sr": [[5.505, 6.0, 7.067], [4.493, 0.653, 2.979], [10.538, 9.996, 7.765], [1.238, 3.523, 2.72], [0.829, 0.709, 5.462], [5.706, 11.194, 11.004], [4.073, 2.56, 8.594], [7.277, 11.279, 5.556]]}}, "structure_relaxed_by_dft": {"cubic_cell_side_angstrom": 11.25, "positions_angstrom": {"B": [[4.861, 8.883, 4.704], [7.085, 8.991, 8.107], [2.854, 9.182, 10.155], [4.994, 10.498, 7.831], [8.315, 3.008, 3.497], [10.518, 1.578, 1.87], [2.701, 9.674, 3.946], [3.525, 6.45, 2.228]], "O": [[2.266, 5.862, 1.967], [3.503, 8.694, 4.589], [1.377, 9.764, 6.624], [8.377, 8.928, 8.042], [5.575, 9.933, 4.352], [3.389, 3.589, 4.035], [6.825, 7.799, 2.685], [2.328, 2.571, 6.541], [10.131, 5.644, 5.5], [10.653, 3.516, 6.947], [9.405, 0.897, 1.416], [2.818, 2.268, 1.483], [4.097, 9.698, 7.171], [11.052, 1.583, 3.089], [8.862, 8.002, 1.012], [4.435, 5.785, 3.003], [8.152, 8.619, 4.886], [0.583, 4.756, 0.344], [2.154, 9.504, 9.044], [8.096, 1.663, 3.623], [7.631, 6.132, 4.564], [9.307, 4.334, 0.034], [5.973, 3.86, 4.247], [4.248, 8.94, 10.036], [2.251, 9.141, 0.106], [2.204, 6.527, 10.639], [4.57, 3.601, 6.318], [1.159, 4.248, 5.072], [0.77, 5.752, 7.271], [10.101, 10.254, 5.322], [7.348, 5.845, 0.991], [4.732, 0.302, 8.572], [10.235, 8.327, 3.253], [6.253, 7.932, 8.653], [0.204, 7.314, 1.055], [6.755, 0.438, 1.682], [3.86, 7.597, 1.603], [2.6, 10.947, 4.282], [8.662, 2.858, 8.475], [3.069, 5.197, 8.564], [4.75, 1.99, 10.862], [3.093, 5.435, 6.047], [4.272, 10.203, 1.347], [6.169, 4.052, 8.526], [11.003, 3.153, 9.553], [10.58, 1.044, 7.825], [8.738, 3.702, 4.586], [11.042, 2.461, 0.885], [2.136, 9.206, 2.733], [8.562, 10.421, 3.191], [5.361, 1.33, 5.023], [6.367, 10.118, 7.676], [8.21, 3.612, 2.269], [5.624, 7.689, 5.12], [3.489, 4.22, 10.964], [9.666, 5.845, 2.237], [2.791, 7.561, 7.507], [6.42, 8.168, 0.037], [4.811, 6.35, 10.09], [7.918, 4.92, 6.818], [6.998, 2.547, 6.494], [5.01, 3.515, 1.833]], "Si": [[7.031, 7.62, 4.282], [10.754, 3.625, 11.066], [8.605, 4.894, 1.387], [9.407, 9.425, 4.163], [7.437, 3.579, 7.715], [8.609, 5.119, 5.344], [10.254, 2.549, 8.2], [2.342, 6.046, 7.333], [4.72, 4.203, 3.256], [7.324, 7.468, 1.193], [3.403, 5.558, 10.119], [0.073, 4.748, 6.167], [5.704, 2.775, 5.502], [8.152, 0.523, 2.382], [3.998, 2.914, 0.648], [3.155, 9.104, 1.483], [2.578, 9.207, 7.46], [10.085, 7.417, 1.927], [5.426, 7.832, 10.05], [2.88, 3.783, 5.646], [1.277, 6.178, 0.675]], "Sr": [[5.494, 5.966, 7.065], [4.456, 0.662, 2.967], [10.515, 9.895, 7.775], [1.235, 3.499, 2.684], [0.788, 0.731, 5.435], [5.711, 11.13, 10.902], [4.022, 2.542, 8.548], [7.259, 11.184, 5.542]]}}, "run_times": ["melt and quench on the learned potential PET-MAD-S 1.6 (with VASP's single points, to correct its pressure), 6 runs (99 to 102 atoms): 6,431 to 7,365 s each on 4 vCPUs (AMD EPYC).", "r²SCAN+rVV10 relaxation in VASP, 6 runs (99 to 102 atoms): 413 to 1,001 s each on 16 vCPUs (AMD EPYC).", "r²SCAN response to a field in VASP, 4 runs (99 to 102 atoms): 853 to 1,645 s each on 16 vCPUs (AMD EPYC, Intel Xeon).", "r²SCAN+rVV10 force constants in VASP, 4 runs (99 to 102 atoms): 310 to 491 s each on 16 vCPUs (AMD EPYC, Intel Xeon).", "r²SCAN+rVV10 elastic constants in VASP, 6 runs (99 to 102 atoms): 710 to 1,351 s each on 16 vCPUs (AMD EPYC, Intel Xeon).", "HSE06 levels in VASP, 4 runs (99 to 102 atoms): 139 to 243 s each on 16 vCPUs (AMD EPYC, Intel Xeon).", "r²SCAN optical spectrum in VASP, 4 runs (99 to 102 atoms): 451 to 859 s each on 16 vCPUs (AMD EPYC, Intel Xeon).", "r²SCAN response to a field in VASP (again, by damped steps, as the Born charges had missed their sum rule), 2 runs (99 to 102 atoms): 991 to 1,002 s each on 16 vCPUs (Intel Xeon)."]}